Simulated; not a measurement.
{"formula": "BaWO4", "space_group": "I4_1/a", "property": "relaxed structure and ground state", "method": {"name": "optB86b-vdW", "program": "VASP 6.6.1", "in_general": "The crystal is relaxed with density functional theory in VASP, a plane-wave PAW code, using optB86b-vdW, a nonlocal van der Waals functional, with spin. DFT starts from a learned potential's guess (PET-MAD or PET-OMat) where that lies near the starting structure, and from the starting structure too where the guess goes far. A few collinear magnetic orders are tried wherever a moment survives, and the relaxation keeps the starting symmetry unless such an order lowers it. All this is at 0 K, for perfectly ordered crystals, without zero-point energy, spin–orbit coupling or a Hubbard U. VASP gives the energies, forces and stresses, and our own optimiser moves the atoms and the cell, with the stress corrected for the finite cutoff."}, "values": {"volume_Å3_per_atom": 16.72, "density_g_per_cm3": 6.38, "formation_energy_eV_per_atom": -2.822, "band_gap_eV": 4.68, "least_direct_gap_eV": 4.71, "magnetic_order": "none"}, "structure": {"origin_choice": 2, "cell": {"a": 5.628, "c": 12.67}, "sites": [["Ba", "4a", 0, 0.25, 0.125], ["W", "4b", 0, 0.25, 0.625], ["O", "16f", 0.127, 0.0177, 0.7041]], "relaxed_in": "optB86b-vdW", "starting_structure": "a calculated one from the Materials Project", "before_relaxation": {"space_group": "I4_1/a", "origin_choice": 2, "cell": {"a": 5.667, "c": 12.739}, "sites": [["Ba", "4a", 0, 0.25, 0.125], ["W", "4b", 0, 0.25, 0.625], ["O", "16f", 0.1255, 0.0193, 0.7036]]}}, "notes_on_the_results": {"notes": ["Relaxed BaWO₄: space group I4_1/a, 12 atoms in the primitive cell, 16.72 Å³ per atom, 6.38 g/cm³", "Neighbours: Ba has 8 O (4 at 2.73 and 4 at 2.77 Å) [BaO₈ triangular dodecahedron]. W has 4 O at 1.80 Å [WO₄ tetrahedron]. O has 1 W at 1.80 Å and 2 Ba at 2.73 and 2.77 Å. The shortest Ba–W distance is 3.98 Å.", "Formation energy: −2.822 eV per atom, from bcc Ba (space group Im-3m), bcc W (space group Im-3m) and O₂ molecules.", "Magnetism: no moments survive from a start with parallel spins.", "Band gap (optB86b-vdW): 4.68 eV, indirect, from Γ to the zone-boundary point k = (0, 0, 1). The least direct gap is 4.71 eV, at Γ. Here k is in the reciprocal axes of the conventional cell."]}, "run_times": {"this_calculation": ["VASP, optB86b-vdW single point, 2 runs (12 atoms): 69 s (32 k-points, spin-polarised, light settings) and 1.8 min (128 k-points) on 16 vCPUs (AMD EPYC).", "The learned potential PET-OMat, finite-difference Hessian to precondition DFT's relaxation (12 atoms): 7 s on 4 vCPUs (AMD EPYC).", "VASP, optB86b-vdW relaxation (12 atoms, 32 k-points, 5 steps): 6.5 min on 16 vCPUs (AMD EPYC).", "VASP, optB86b-vdW single point with band energies (12 atoms, 4×4×4 k-mesh, bands at 50 k-points): 1.8 min on 16 vCPUs (AMD EPYC).", "Together these used 3.0 vCPU-hours."]}}